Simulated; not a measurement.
{"formula": "Li3Ni(CO3)(PO4)", "space_group": "P2_1/m", "property": "effective masses", "method": {"name": "r²SCAN+U without spin–orbit coupling or phonons, as the bare bands' conductivity masses, averaged over each edge's carriers at 300 K", "program": "The DFT code and BoltzTraP2 26.3.1"}, "notes": ["A carrier's mass is the harmonic mean over directions.", "The distance to the next band is the least at one k-point, among the states within 0.1 eV of the edge.", "The masses are averaged over magnetic domains.", "The moments are held in their order, which a real crystal may have lost at 300 K. Another order, even of nearly the same energy, can halve or double a heavy mass.", "Values are capped at 50 mₑ. A heavier mass is only rough, and the interpolation's noise can make it far too light.", "These masses can depend strongly on the U, and with the same U two codes differed by a quarter in one of our tests. Real carriers in such a crystal may hop as small polarons, which are left out.", "The remaining notes are on the crystal's structure and ground state.", "In our tests on oxides of divalent Mn or Ni, the gap in r²SCAN with a U was mostly too narrow, by up to 1.8 eV.", "r²SCAN+U can choose the wrong magnetic order, or give one to a crystal that really has none."], "caution": "Some of these results are doubtful; see the notes after them.", "values": {"electron_mass_mₑ": "over 50", "electron_masses_by_direction_mₑ": {"along a": 20, "normal to the ab plane": "over 50", "along b": "over 50"}, "electron_density_of_states_mass_mₑ": 24, "effective_density_of_conduction_states_at_300_K_per_cm3": 3e+21, "distance_to_the_next_conduction_band_of_its_spin_eV": 0.0, "hole_mass_mₑ": 17, "hole_masses_by_direction_mₑ": {"along b": 7.5, "at 16° from [101]": 44, "at 13° from [10−1]": 49}, "hole_density_of_states_mass_mₑ": 12, "effective_density_of_valence_states_at_300_K_per_cm3": 9.9e+20, "distance_to_the_next_valence_band_of_its_spin_eV": 0.01}, "structure": {"cell": {"a": 4.9, "b": 6.34, "c": 8.311, "beta": 95.58}, "sites": [["Li", "2e", 0.2081, 0.25, 0.1039], ["Li", "4f", 0.2635, 0.5142, 0.7262], ["Ni", "2e", 0.7914, 0.25, 0.6682], ["C", "2e", 0.6816, 0.25, 0.9588], ["P", "2e", 0.2715, 0.25, 0.4126], ["O", "2e", 0.1639, 0.25, 0.5787], ["O", "2e", 0.4966, 0.25, 0.8365], ["O", "2e", 0.5891, 0.25, 0.4367], ["O", "2e", 0.6128, 0.25, 0.1037], ["O", "2e", 0.9329, 0.25, 0.928], ["O", "4f", 0.1666, 0.062, 0.3059]], "relaxed_in": "r²SCAN+U (U = 2.4 eV on Ni)", "starting_structure": "a calculated one from the Materials Project"}, "ground_state": {"method": "r²SCAN+U", "program": "dft", "energy_above_hull_meV_per_atom": 51, "magnetic_order": "antiferromagnetic"}, "notes_on_the_results": {"notes": ["Electrons: 19.7 mₑ along a, 3300 normal to the ab plane and 5300 along b, with a harmonic mean of 59. Their density-of-states mass, with all bands and valleys, is 24.4 mₑ. At the edge's own wavevector, the next band of its spin lies 0.01 eV higher. Among the states within 0.1 eV of the edge, that vertical distance falls to zero.", "The magnetic cell is twice as large as the crystal's primitive cell. That folds the bands, so the next band can be the same one, brought from another wavevector."], "on_the_method": {"known_error": "We have no test on magnets or on bands as narrow as its electrons' and holes', whose masses depend strongly on the functional and the U, and whose real carriers often hop as small polarons."}}, "run_times": {"this_property": ["r²SCAN+U single point with band energies, 6 runs (52 atoms, 90 k-points, spin-polarised): from 81 s to 4.5 min (both of those: bands at 160 k-points) on 16 vCPUs, summing to 17 min.", "BoltzTraP2, band interpolation and Boltzmann transport (52 atoms, 18 bands, 229 irreducible k-points): 5 s on 4 vCPUs (AMD EPYC).", "Together these used 4.4 vCPU-hours."]}}